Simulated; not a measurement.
{"step": "Mo(N(CH3)2)4* → Mo(N(CH3)2)3* + N(CH3)2*", "covered_by": "CH3*, 8 in the cell, or 4.8 a nm²", "face": "tetragonal MoSi₂(112)", "about": "Part of a network of reactions for the thermal atomic layer deposition of MoSi2 on itself. The slab was cut from the crystal at rev-vdW-DF2's lattice (a = 3.215, c = 7.867 Å), and is 8.3 Å thick, with its lowest 57% of atoms held and Si outermost. In rev-vdW-DF2 it had the lowest surface energy of 19 endings of 9 low-index faces that aren't polar, each in its smallest cell, at chemical potentials midway between those of the film's equilibria with its two neighbouring solids. In rev-vdW-DF2's tests of this slab with Cl, CO and an adatom, a finer k-mesh than the energies' moved an energy of adsorption by up to 0.02 eV (1.8%), a wider cell (where the site was the same) by 0.03 eV (2.3%), and more held layers by 0.09 eV (7.4%), where the percentages are of those energies' mean size. Its outer atoms shift off their symmetric places, in patterns that lie within 0.02 eV a cell of one another. The film is taken to be this form of the crystal, though it may grow in another, or be amorphous.", "method": "Plane-wave PAW DFT in our DFT code. rev-vdW-DF2 made the structures and vibrations, from starts that learned potentials proposed, and r²SCAN+rVV10, optB88-vdW and RPBE are single points on those structures. optB88-vdW is close kin to rev-vdW-DF2, so their agreement shows little. RPBE has no dispersion, so it binds large fragments too weakly, to the slab and to each other. A star marks what is adsorbed. Energies are electronic, with no zero-point energy unless they say so. PET-MAD ran with D3 dispersion. The slab is Mo32Si80, with its lowest 64 atoms held, in a cell of 1.65 nm² by 27.5 Å, with a dipole correction. Its k-mesh is 2×2 shifted for structures and 2×2 shifted for energies, which are extrapolated from a Gaussian smearing of 0.2 eV. Each energy had a search for lower electronic states. rev-vdW-DF2's also tested for a magnet, and the other methods have spin only where it found one. In a bond or a structure the slab's atoms are marked (s) and the layer's (l), and z is from the slab's highest atom under the layer alone. Atoms count as bonded within 1.22 times the sum of their covalent radii plus 0.1 Å, and hollows of different stacking aren't told apart. Wavenumbers are with the slab held still, so by the reduced mass the stretch of a bond to one of its atoms is too low, by up to about half where that atom is much the lighter. The layer is held still too, so the stretch of a heavy atom's bond to one of its light atoms can be several times too low. The layer's copies are spectators, and whatever the equation names is added to them. Every structure has that same count, which stay whole on the slab but are arranged anew, and its energy is taken against the layer alone, as its own search arranged it, which needn't be the lowest way. What is added can squeeze the spectators into the rest of a small cell, which can cost more than on a wide face at this coverage. Only a metal atom that is added, bare or in a complex, may bond to spectators, and not if one of its ligands is their like. Any other bond to one counts as another species, and so as another step. Whether such a layer would form, or last at a process's temperature, isn't tested here. Each reactant and product is at its lowest found, in a cell of its own with the whole layer. But Mo(N(CH3)2)4* was sought by landing the free molecule, so a lower form may lie behind a barrier. A path may pass through such a form, and the values still count from the given one.", "the_layer_alone_in_rev-vdW-DF2": {"copies_by_their_bonds": {"C to 1 Si": 8}}, "search": "The learned potential PET-MAD began 18 scans and 40 guesses with the bonds half made, tried tops in 144 further arrangements of the spectators, and refined the lowest. DFT tried 2 of its lowest paths, and a lower one may exist. Moves between sites, of the spectators too, are taken to be faster than the step.", "known_errors": ["Against 15 barriers of small molecules on Ru, Rh, Ir and NiAl, derived from measurements (three are those of functionals that match molecular beams, one of them RPBE), the mean absolute error was 0.41 eV (46% of the mean size) in rev-vdW-DF2, 0.50 (55%) in r²SCAN+rVV10, 0.35 (39%) in optB88-vdW and 0.16 (18%) in RPBE. On average rev-vdW-DF2 put the 7 from the gas 0.56 eV (77%) too low, the 5 splittings on the surface 0.29 eV (31%) too low and the 3 recombinations 0.28 eV (22%) too high. In rev-vdW-DF2, 29 differences between them of over 0.2 eV (0.87 on average) were 58% off, and 86% had the right sign. So rev-vdW-DF2 missed our pass mark (0.2 eV and 25%, with differences under 50% off and 85% right in sign). RPBE met it. Trends between faces are barely tested. No measured case had a halogen, a precursor or a large ligand, or was on Mo or a silicide.", "In all 26 whole reactions that were checked against tabulated enthalpies (of metal halides, carbonyls and RuO₄), all four methods put the way from the gaseous precursor to the film too far uphill, by a mean 1.6 to 1.9 eV a molecule (47% to 57% of the mean size). Their spread doesn't show this error, and how it's shared among the steps is unknown.", "That check is of clean faces. Among spectators only two values were checked, water's binding among O on Ru and CO's barrier to burning among O on Rh (with 0.44 of a layer, against the measured 0.5), and the mean absolute error was 0.18 eV (20% of the mean size) in rev-vdW-DF2, 0.33 (37%) in r²SCAN+rVV10, 0.18 (21%) in optB88-vdW and 0.27 (30%) in RPBE. These are too few for a pass.", "A lower arrangement may exist. A fragment that is no step's reactant has seldom had such a start.", "Of 161 random states and tops on covered faces, a search twice as long from another seed found one lower by over 0.1 eV for 29 (18%), by 1.12 eV at most, and only a higher one for 25. It found one for 1 of the 2 that had none.", "In 14 random cases with no spin in the narrower cells, VASP's r²SCAN+rVV10 gave the saddles' heights over their two ends within 0.008 eV of this program's on average (1.0% of their mean size), and 0.04 eV at worst."], "outcome": "The top is a saddle that was converged on DFT's forces, with a negative curvature along its mode. DFT relaxations from its two sides gave the structures before and after it. Those could stop at 0.05 eV/Å, so either may be a shelf and no true minimum. It's the highest point of a path of several stages, not all of which DFT followed.", "top_above_the_reactants_eV": {"covered": {"rev-vdW-DF2": 2.33, "r²SCAN+rVV10": 2.37, "optB88-vdW": 2.29, "RPBE": 5.14, "range": "2.85 eV, 94% of their mean size (0.08 eV without RPBE)"}}, "top_above_the_free_molecule_eV": {"covered": {"rev-vdW-DF2": 1.54, "r²SCAN+rVV10": 1.5, "optB88-vdW": 1.27, "RPBE": 5.47, "range": "4.20 eV, 172% of their mean size (0.27 eV without RPBE)", "signs": "agree"}}, "rates": {"about": "By transition-state theory, at kT/h over the highest in free energy of the top and the two sides, with no tunnelling, diffusion or count of equivalent paths. Where two fragments meet, a constant is per site, and is to be multiplied by both coverages. The adsorbate's atoms vibrate harmonically on a rigid slab, with imaginary modes and those under 50 cm⁻¹ raised to that, which understates the entropy of what is loosely bound. They leave out the layer's own vibrations and the entropy of its arrangements. The products apart have no energy here, so no rise to them is counted.", "°C": [200, 300, 400], "forward": {"rev-vdW-DF2_zero_point_change_to_the_top_eV": 0.07, "rev-vdW-DF2_prefactor_over_the_top_at_300_°C_per_s": "2.9e+09", "log10_rate_constant_per_s": {"rev-vdW-DF2": [-16.0, -11.6, -8.6], "r²SCAN+rVV10": [-16.5, -12.0, -8.9], "optB88-vdW": [-15.6, -11.3, -8.3], "RPBE": [-46.0, -36.4, -29.6], "range": [30.4, 25.1, 21.3], "range_without_RPBE": [0.9, 0.7, 0.6]}}, "from_the_gas": {"about": "Of an ideal gas that is trapped at every collision, and then either leaves or takes this step, on 15 sites a nm². It assumes a free way to where the path begins, which may be a ready hole in the layer, so the real chance may be orders of magnitude lower.", "collisions_per_site_and_s_at_10_Pa": [4900.0, 4400.0, 4100.0], "log10_chance_per_collision_if_the_way_in_is_free": {"rev-vdW-DF2": [-27.5, -24.3, -22.1], "r²SCAN+rVV10": [-27.1, -24.0, -21.8], "optB88-vdW": [-24.6, -21.9, -20.0], "RPBE": [-69.3, -58.9, -51.5], "range": [44.7, 37.0, 31.5], "range_without_RPBE": [2.9, 2.4, 2.1]}}}, "in_rev-vdW-DF2": {"apart": {"Mo(N(CH3)2)4*": "it lies clear of the slab"}, "along_the_path": {"before": {"eV_against_the_top_on_the_structures_mesh": -0.42, "parting_Mo1–N24_Å": 2.31, "bonded": "Mo to 2 Si; N to 1 Si"}, "top": {"eV_against_the_top_on_the_structures_mesh": 0.0, "parting_Mo1–N24_Å": 3.14, "bonded": "Mo to 2 Si; N to 1 Si"}, "after": {"eV_against_the_top_on_the_structures_mesh": -0.26, "parting_Mo1–N24_Å": 3.6, "bonded": "Mo to 2 Si; N to 2 Si"}}, "at_the_top": {"bonds_to_the_slab_Å": {"Mo1–Si(s)": [2.67, 3.01], "N24–Si(s)": [1.84]}, "own_bonds_Å": {"Mo1–N6": 1.91, "C2–N6": 1.44, "N6–C7": 1.46, "Mo1–N15": 1.93, "C11–N15": 1.46, "N15–C16": 1.46, "C20–N24": 1.46, "N24–C25": 1.45, "Mo1–N33": 2.0, "C29–N33": 1.45, "N33–C34": 1.45}, "bader_charge_e": -0.1, "bader_charges_e": {"Mo1": 1.51, "C2": 0.29, "N6": -1.0, "C7": 0.33, "C11": 0.29, "N15": -1.03, "C16": 0.33, "C20": 0.32, "N24": -1.35, "C25": 0.32, "C29": 0.35, "N33": -1.04, "C34": 0.34}, "work_function_eV": {"the_layer_alone": 4.2, "with_it": 3.21}, "wavenumbers_cm-1": "106i 62 67 82 92 105 125 128 132 147 159 165 178 182 192 198 212 218 230 246 247 255 266 279 292 301 305 322 327 334 339 348 375 387 408 512 537 567 596 915 926 927 943 1019 1020 1029 1036 1041 1044 1053 1062 1091 1094 1098 1102 1128 1143 1162 1166 1207 1208 1218 1225 1367 1375 1376 1383 1386 1389 1398 1400 1401 1403 1410 1411 1415 1422 1422 1430 1432 1437 1438 1441 1445 1450 1454 1459 2844 2850 2857 2862 2874 2890 2895 2897 2904 2906 2932 2943 2946 2957 2959 2969 2992 2993 3010 3015 3027 3045 3054 3078", "to_the_nearest_spectators_Å": ["H28–H(l) 2.00", "H23–H(l) 2.09", "H19–H(l) 2.16"], "structure_Å": "Mo1 0.00 0.00 2.23; C2 1.30 2.59 2.06; H3 1.96 1.94 1.47; H4 1.91 3.18 2.76; H5 0.80 3.26 1.34; N6 0.32 1.80 2.77; C7 -0.17 2.43 3.99; H8 -0.57 1.68 4.68; H9 0.64 2.98 4.50; H10 -0.97 3.15 3.75; C11 -2.00 -2.05 2.60; H12 -2.00 -2.66 3.53; H13 -1.27 -2.47 1.88; H14 -2.99 -2.13 2.13; N15 -1.69 -0.66 2.88; C16 -2.58 -0.15 3.92; H17 -2.37 0.89 4.17; H18 -2.47 -0.77 4.83; H19 -3.63 -0.22 3.59; C20 3.11 -1.90 2.18; H21 3.28 -0.84 1.96; H22 2.99 -2.01 3.27; H23 4.02 -2.45 1.88; N24 1.92 -2.37 1.48; C25 1.47 -3.69 1.89; H26 1.78 -3.91 2.92; H27 1.87 -4.48 1.23; H28 0.38 -3.75 1.82; C29 2.03 0.24 4.58; H30 2.33 1.15 4.05; H31 2.95 -0.35 4.77; H32 1.62 0.52 5.57; N33 1.08 -0.55 3.82; C34 0.73 -1.75 4.55; H35 1.64 -2.29 4.89; H36 0.14 -1.50 5.46; H37 0.14 -2.45 3.94; Si(s) 0.05 1.23 -0.52; Si(s) 1.03 -1.40 0.20; H(l) -1.24 -4.77 2.40; H(l) 4.35 -4.42 2.49; H(l) -5.28 -0.01 2.20"}}, "notes": ["On the clean face's lowest proposed path DFT found no saddle, as it only falls towards the products, so there is no top to compare.", "Mo(N(CH3)2)4* is bound differently on the clean face (Mo to 1 Mo and 3 Si; N to 1 Si (×2)), so the two faces' values are of unlike states.", "In RPBE the reactant lies above the free molecule at this structure, so barriers and rates from that state mean little there."], "doubts": ["Some of these results are doubtful; see the notes after them."], "notes_on_the_results": {"doubts": ["In rev-vdW-DF2 1 of 6 starts of Mo(N(CH3)2)4* on the clean face didn't stay as they were. The lowest of those became Mo(N(CH3)2)3* + N(CH3)2*, 0.16 eV below the given state, which may be short-lived.", "The top, with the layer, moves an atom of the slab by about 0.76 Å, so it doesn't simply lie on the face as that was cut."]}, "run_times": ["a search for a fragment's layers with the learned potential PET-MAD (208 atoms): 7,774 s on 16 vCPUs (AMD EPYC).", "anneals by molecular dynamics, and relaxations with a learned potential, and not DFT (144 atoms): 62 s on one shared H100.", "relaxations with a learned potential, and not DFT (144 atoms): 2 s on one shared H100.", "rev-vdW-DF2 relaxation of a slab in our DFT code, 3 runs (144 atoms): 224 to 626 s each on 16 vCPUs (Intel Xeon).", "rev-vdW-DF2 single point on a slab in our DFT code, with a search for lower electronic states, 4 runs (144 to 181 atoms): 41 to 775 s each on 16 vCPUs (AMD EPYC, Intel Xeon).", "a search for a fragment's poses with the learned potential PET-MAD (149 atoms): 2,435 s on 16 vCPUs (AMD EPYC).", "a search for a step's saddles with the learned potential PET-MAD, 2 runs (149 to 181 atoms): 4,707 to 9,485 s each on 16 vCPUs (AMD EPYC, Intel Xeon).", "a search for a fragment's poses among spectators with the learned potential PET-MAD (181 atoms): 1,050 s on 16 vCPUs (Intel Xeon).", "rev-vdW-DF2 search for a saddle and its ends in our DFT code, with the learned potential PET-MAD choosing the steps (181 atoms): 2,074 s on 16 vCPUs (AMD EPYC).", "r²SCAN+rVV10 single point on a slab in our DFT code, with a search for lower electronic states, 2 runs (144 to 181 atoms): 103 to 152 s each on 16 vCPUs (AMD EPYC).", "optB88-vdW single point on a slab in our DFT code, with a search for lower electronic states, 2 runs (144 to 181 atoms): 46 to 69 s each on 16 vCPUs (AMD EPYC).", "RPBE single point on a slab in our DFT code, with a search for lower electronic states, 2 runs (144 to 181 atoms): 26 to 39 s each on 16 vCPUs (AMD EPYC).", "rev-vdW-DF2 force constants of an adsorbate by finite differences in our DFT code, 7 runs (181 atoms): 1,045 to 3,985 s each on 16 vCPUs (AMD EPYC, Intel Xeon)."]}